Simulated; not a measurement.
{"material": "amorphous Hf₀.₇Mg₀.₃O₁.₇ on 4H-SiC", "family": "amorphous insulators on GaN and silicon carbide", "design": {"channel": "4H-SiC", "host": "Hf", "guest": "Mg", "share": 0.3, "nitrogen": 0}, "what": "one periodic stack of amorphous Hf₀.₇Mg₀.₃O₁.₇ and 4H-SiC(0001), with two interfaces", "formula": "Hf26Mg11C120H24O75Si120", "method": "Quenched from the melt with the learned potential PET-MAD, and partly relaxed in r²SCAN with the channel's inner planes held. The barriers use this stack's line-up, HSE06 edges for the channel, and dielectric-dependent PBE0 edges for the vibrating glass. The channel is two mirrored halves, whose backs are capped with hydrogen and face each other across a gap.", "check_against_measurements": {"summary": "Barriers for holes were compared with 18 photoemission values from three groups, mostly of simple oxides on GaN. A change of insulator within one group's values was 0.63 eV off, against 1.03 eV for predicting no change, but among the metal oxides alone it was hardly better than predicting no change. Barriers for electrons failed the same check (1.6 eV off, no better than no change), and oxynitrides, the interface's own dipole and the other properties are unchecked.", "properties": {"barrier for holes": {"bar": "missed, with an error in a change of 0.63 eV, where 0.5 was allowed and predicting no change gives 1.03", "least_change_taken_as_resolved": "0.65 eV"}}, "failed": {"barrier for electrons": "an error in a change of 1.63 eV, against a bar of 0.50 and 1.60 for predicting no change"}}, "known_limit": "Against 12 measured cases on GaN and SiC, ten of this method's conduction edges were within about 0.8 eV, as often high as low. MgO's was about 3 eV too low, and that of an oxide of Al and Ti 1.5 eV too high. So a change in the barrier for electrons between insulators was no better than predicting none.", "caveats": ["By our own rule, a cell is partly crystallised if its cations' strongest Bragg peak is over half a perfect crystal's. Glassy ones have 0.15 to 0.4 of it, and some lie between.", "The hybrid's gaps of these glasses can miss those of real films by about 2 eV either way. Silica's is 9.9 eV against a measured 8.9 (Afanas'ev and Stesmans, 2000), and MgO's barriers on GaN are 2.3 eV for holes and 0.1 for electrons, against a measured 1.2 and 2.8 (Supardan and colleagues, 2019)."], "against_photoemission": "This very pair wasn't compared. In the check's HfO₂ on 4H-SiC, the insulator's conduction edge over the channel's valence edge is 0.23 eV above one group's measured value, and the barrier for holes is 0.57 eV above one group's measured value. This design may miss by another amount.", "quench_ps": 14.1, "partly_crystallised": false, "strongest_bragg_peak_of_the_cations": 0.323, "barriers_ev": {"electrons": 0.504, "holes": 2.448}, "r2scan_gap_at_one_k_point_ev": 2.687, "largest_force_left_ev_angstrom": 0.363, "structure_from_learned_potential": {"lattice_angstrom": [[9.228, 5.328, 0.0], [-9.228, 5.328, 0.0], [0.0, 0.0, 43.584]], "sites_fractional": [["Si", 0.002, 0.5017, 0.6286], ["Si", 0.1756, 0.8407, 0.6295], ["Si", 0.0037, 0.0021, 0.6316], ["Si", 0.1685, 0.3351, 0.6298], ["Si", 0.3385, 0.6695, 0.6291], ["Si", 0.3335, 0.1696, 0.629], ["Si", 0.5024, 0.5063, 0.6262], ["Si", 0.6691, 0.8353, 0.6277], ["Si", 0.5069, 0.0098, 0.6305], ["Si", 0.6696, 0.3404, 0.6264], ["Si", 0.8412, 0.6726, 0.6311], ["Si", 0.8338, 0.1692, 0.6301], ["C", 0.1706, 0.6698, 0.6153], ["C", 0.3396, 0.0064, 0.6145], ["C", 0.1668, 0.1685, 0.6153], ["C", 0.333, 0.5015, 0.6138], ["C", 0.5027, 0.8385, 0.6151], ["C", 0.4999, 0.3364, 0.6138], ["C", 0.673, 0.6706, 0.6142], ["C", 0.8373, 0.0037, 0.6158], ["C", 0.6715, 0.1725, 0.6143], ["C", 0.838, 0.5061, 0.6144], ["C", 0.0052, 0.838, 0.6155], ["C", 0.0012, 0.3336, 0.6151], ["Si", 0.1673, 0.6673, 0.5715], ["Si", 0.3344, 0.0011, 0.5713], ["Si", 0.1662, 0.1665, 0.5716], ["Si", 0.3325, 0.4999, 0.5708], ["Si", 0.4999, 0.8343, 0.5714], ["Si", 0.4993, 0.3332, 0.5706], ["Si", 0.6685, 0.6676, 0.5709], ["Si", 0.8346, 0.001, 0.5716], ["Si", 0.6675, 0.1672, 0.571], ["Si", 0.8345, 0.5017, 0.571], ["Si", 0.0007, 0.8343, 0.5718], ["Si", 0.9999, 0.3329, 0.5714], ["C", 0.1667, 0.5, 0.5567], ["C", 0.3333, 0.8333, 0.5567], ["C", 0.1667, 1.0, 0.5567], ["C", 0.3333, 0.3333, 0.5567], ["C", 0.5, 0.6667, 0.5567], ["C", 0.5, 0.1667, 0.5567], ["C", 0.6667, 0.5, 0.5567], ["C", 0.8333, 0.8333, 0.5567], ["C", 0.6667, 1.0, 0.5567], ["C", 0.8333, 0.3333, 0.5567], ["C", 0.0, 0.6667, 0.5567], ["C", 0.0, 0.1667, 0.5567], ["Si", 0.1667, 0.5, 0.5132], ["Si", 0.3333, 0.8333, 0.5132], ["Si", 0.1667, 1.0, 0.5132], ["Si", 0.3333, 0.3333, 0.5132], ["Si", 0.5, 0.6667, 0.5132], ["Si", 0.5, 0.1667, 0.5132], ["Si", 0.6667, 0.5, 0.5132], ["Si", 0.8333, 0.8333, 0.5132], ["Si", 0.6667, 1.0, 0.5132], ["Si", 0.8333, 0.3333, 0.5132], ["Si", 0.0, 0.6667, 0.5132], ["Si", 0.0, 0.1667, 0.5132], ["C", 0.1667, 0.6667, 0.4988], ["C", 0.3333, 0.0, 0.4988], ["C", 0.1667, 0.1667, 0.4988], ["C", 0.3333, 0.5, 0.4988], ["C", 0.5, 0.8333, 0.4988], ["C", 0.5, 0.3333, 0.4988], ["C", 0.6667, 0.6667, 0.4988], ["C", 0.8333, 0.0, 0.4988], ["C", 0.6667, 0.1667, 0.4988], ["C", 0.8333, 0.5, 0.4988], ["C", 0.0, 0.8333, 0.4988], ["C", 0.0, 0.3333, 0.4988], ["Si", 0.1667, 0.6667, 0.4554], ["Si", 0.3333, 0.0, 0.4554], ["Si", 0.1667, 0.1667, 0.4554], ["Si", 0.3333, 0.5, 0.4554], ["Si", 0.5, 0.8333, 0.4554], ["Si", 0.5, 0.3333, 0.4554], ["Si", 0.6667, 0.6667, 0.4554], ["Si", 0.8333, 0.0, 0.4554], ["Si", 0.6667, 0.1667, 0.4554], ["Si", 0.8333, 0.5, 0.4554], ["Si", 0.0, 0.8333, 0.4554], ["Si", 0.0, 0.3333, 0.4554], ["C", 1.0, 0.5, 0.4411], ["C", 0.1667, 0.8333, 0.4411], ["C", 0.0, 0.0, 0.4411], ["C", 0.1667, 0.3333, 0.4411], ["C", 0.3333, 0.6667, 0.4411], ["C", 0.3333, 0.1667, 0.4411], ["C", 0.5, 0.5, 0.4411], ["C", 0.6667, 0.8333, 0.4411], ["C", 0.5, 1.0, 0.4411], ["C", 0.6667, 0.3333, 0.4411], ["C", 0.8333, 0.6667, 0.4411], ["C", 0.8333, 0.1667, 0.4411], ["Si", 1.0, 0.5, 0.3977], ["Si", 0.1667, 0.8333, 0.3977], ["Si", 0.0, 0.0, 0.3977], ["Si", 0.1667, 0.3333, 0.3977], ["Si", 0.3333, 0.6667, 0.3977], ["Si", 0.3333, 0.1667, 0.3977], ["Si", 0.5, 0.5, 0.3977], ["Si", 0.6667, 0.8333, 0.3977], ["Si", 0.5, 1.0, 0.3977], ["Si", 0.6667, 0.3333, 0.3977], ["Si", 0.8333, 0.6667, 0.3977], ["Si", 0.8333, 0.1667, 0.3977], ["C", 0.1667, 0.6667, 0.3832], ["C", 0.3333, 0.0, 0.3832], ["C", 0.1667, 0.1667, 0.3832], ["C", 0.3333, 0.5, 0.3832], ["C", 0.5, 0.8333, 0.3832], ["C", 0.5, 0.3333, 0.3832], ["C", 0.6667, 0.6667, 0.3832], ["C", 0.8333, 0.0, 0.3832], ["C", 0.6667, 0.1667, 0.3832], ["C", 0.8333, 0.5, 0.3832], ["C", 0.0, 0.8333, 0.3832], ["C", 0.0, 0.3333, 0.3832], ["H", 0.1667, 0.6667, 0.3587], ["H", 0.3333, 0.0, 0.3587], ["H", 0.1667, 0.1667, 0.3587], ["H", 0.3333, 0.5, 0.3587], ["H", 0.5, 0.8333, 0.3587], ["H", 0.5, 0.3333, 0.3587], ["H", 0.6667, 0.6667, 0.3587], ["H", 0.8333, 0.0, 0.3587], ["H", 0.6667, 0.1667, 0.3587], ["H", 0.8333, 0.5, 0.3587], ["H", 0.0, 0.8333, 0.3587], ["H", 0.0, 0.3333, 0.3587], ["Si", 0.9936, 0.5053, 0.9985], ["Si", 0.165, 0.8343, 0.9994], ["Si", 0.0024, 0.0076, 0.9982], ["Si", 0.1652, 0.3382, 0.0002], ["Si", 0.3316, 0.6653, 0.0012], ["Si", 0.3353, 0.1701, 0.997], ["Si", 0.4993, 0.5046, 0.0], ["Si", 0.6696, 0.8389, 0.0017], ["Si", 0.4963, 0.9995, 0.9988], ["Si", 0.6631, 0.3358, 0.9981], ["Si", 0.8296, 0.6698, 0.001], ["Si", 0.8349, 0.172, 0.9996], ["C", 0.1641, 0.6679, 0.014], ["C", 0.332, 0.0021, 0.0129], ["C", 0.1697, 0.1709, 0.0132], ["C", 0.3327, 0.5012, 0.0149], ["C", 0.4992, 0.8358, 0.0143], ["C", 0.4988, 0.3358, 0.013], ["C", 0.665, 0.6702, 0.0153], ["C", 0.8361, 0.0062, 0.0144], ["C", 0.6641, 0.1679, 0.0126], ["C", 0.8278, 0.5011, 0.0143], ["C", 0.0001, 0.8378, 0.0133], ["C", 0.9979, 0.3392, 0.014], ["Si", 0.1657, 0.6665, 0.0575], ["Si", 0.3331, 0.0006, 0.0571], ["Si", 0.1676, 0.1672, 0.057], ["Si", 0.3332, 0.4999, 0.058], ["Si", 0.4998, 0.8341, 0.0578], ["Si", 0.4997, 0.3336, 0.0571], ["Si", 0.6663, 0.6669, 0.0582], ["Si", 0.8344, 0.0015, 0.0577], ["Si", 0.6662, 0.1669, 0.0571], ["Si", 0.8321, 0.4996, 0.0575], ["Si", 0.0004, 0.8346, 0.0573], ["Si", 0.9995, 0.3345, 0.0574], ["C", 0.1667, 0.5, 0.0721], ["C", 0.3333, 0.8333, 0.0721], ["C", 0.1667, 1.0, 0.0721], ["C", 0.3333, 0.3333, 0.0721], ["C", 0.5, 0.6667, 0.0721], ["C", 0.5, 0.1667, 0.0721], ["C", 0.6667, 0.5, 0.0721], ["C", 0.8333, 0.8333, 0.0721], ["C", 0.6667, 1.0, 0.0721], ["C", 0.8333, 0.3333, 0.0721], ["C", 0.0, 0.6667, 0.0721], ["C", 0.0, 0.1667, 0.0721], ["Si", 0.1667, 0.5, 0.1155], ["Si", 0.3333, 0.8333, 0.1155], ["Si", 0.1667, 1.0, 0.1155], ["Si", 0.3333, 0.3333, 0.1155], ["Si", 0.5, 0.6667, 0.1155], ["Si", 0.5, 0.1667, 0.1155], ["Si", 0.6667, 0.5, 0.1155], ["Si", 0.8333, 0.8333, 0.1155], ["Si", 0.6667, 1.0, 0.1155], ["Si", 0.8333, 0.3333, 0.1155], ["Si", 0.0, 0.6667, 0.1155], ["Si", 0.0, 0.1667, 0.1155], ["C", 0.1667, 0.6667, 0.13], ["C", 0.3333, 0.0, 0.13], ["C", 0.1667, 0.1667, 0.13], ["C", 0.3333, 0.5, 0.13], ["C", 0.5, 0.8333, 0.13], ["C", 0.5, 0.3333, 0.13], ["C", 0.6667, 0.6667, 0.13], ["C", 0.8333, 0.0, 0.13], ["C", 0.6667, 0.1667, 0.13], ["C", 0.8333, 0.5, 0.13], ["C", 0.0, 0.8333, 0.13], ["C", 0.0, 0.3333, 0.13], ["Si", 0.1667, 0.6667, 0.1733], ["Si", 0.3333, 0.0, 0.1733], ["Si", 0.1667, 0.1667, 0.1733], ["Si", 0.3333, 0.5, 0.1733], ["Si", 0.5, 0.8333, 0.1733], ["Si", 0.5, 0.3333, 0.1733], ["Si", 0.6667, 0.6667, 0.1733], ["Si", 0.8333, 0.0, 0.1733], ["Si", 0.6667, 0.1667, 0.1733], ["Si", 0.8333, 0.5, 0.1733], ["Si", 0.0, 0.8333, 0.1733], ["Si", 0.0, 0.3333, 0.1733], ["C", 1.0, 0.5, 0.1876], ["C", 0.1667, 0.8333, 0.1876], ["C", 0.0, 0.0, 0.1876], ["C", 0.1667, 0.3333, 0.1876], ["C", 0.3333, 0.6667, 0.1876], ["C", 0.3333, 0.1667, 0.1876], ["C", 0.5, 0.5, 0.1876], ["C", 0.6667, 0.8333, 0.1876], ["C", 0.5, 1.0, 0.1876], ["C", 0.6667, 0.3333, 0.1876], ["C", 0.8333, 0.6667, 0.1876], ["C", 0.8333, 0.1667, 0.1876], ["Si", 1.0, 0.5, 0.2311], ["Si", 0.1667, 0.8333, 0.2311], ["Si", 0.0, 0.0, 0.2311], ["Si", 0.1667, 0.3333, 0.2311], ["Si", 0.3333, 0.6667, 0.2311], ["Si", 0.3333, 0.1667, 0.2311], ["Si", 0.5, 0.5, 0.2311], ["Si", 0.6667, 0.8333, 0.2311], ["Si", 0.5, 1.0, 0.2311], ["Si", 0.6667, 0.3333, 0.2311], ["Si", 0.8333, 0.6667, 0.2311], ["Si", 0.8333, 0.1667, 0.2311], ["C", 0.1667, 0.6667, 0.2456], ["C", 0.3333, 0.0, 0.2456], ["C", 0.1667, 0.1667, 0.2456], ["C", 0.3333, 0.5, 0.2456], ["C", 0.5, 0.8333, 0.2456], ["C", 0.5, 0.3333, 0.2456], ["C", 0.6667, 0.6667, 0.2456], ["C", 0.8333, 0.0, 0.2456], ["C", 0.6667, 0.1667, 0.2456], ["C", 0.8333, 0.5, 0.2456], ["C", 0.0, 0.8333, 0.2456], ["C", 0.0, 0.3333, 0.2456], ["H", 0.1667, 0.6667, 0.2701], ["H", 0.3333, 0.0, 0.2701], ["H", 0.1667, 0.1667, 0.2701], ["H", 0.3333, 0.5, 0.2701], ["H", 0.5, 0.8333, 0.2701], ["H", 0.5, 0.3333, 0.2701], ["H", 0.6667, 0.6667, 0.2701], ["H", 0.8333, 0.0, 0.2701], ["H", 0.6667, 0.1667, 0.2701], ["H", 0.8333, 0.5, 0.2701], ["H", 0.0, 0.8333, 0.2701], ["H", 0.0, 0.3333, 0.2701], ["Mg", 0.6726, 0.0064, 0.9379], ["Mg", 0.043, 0.8423, 0.6927], ["O", 0.6661, 0.3539, 0.6639], ["O", 0.0612, 0.3756, 0.7303], ["Hf", 0.3227, 0.7961, 0.9356], ["O", 0.5496, 0.8497, 0.7168], ["O", 0.8418, 0.4563, 0.7212], ["O", 0.7124, 0.1403, 0.7916], ["Hf", 0.6119, 0.6815, 0.9338], ["Hf", 0.1645, 0.5099, 0.6932], ["Mg", 0.6174, 0.5431, 0.8044], ["O", 0.9227, 0.3993, 0.7786], ["Mg", 0.3607, 0.0258, 0.6905], ["Hf", 0.483, 0.3322, 0.7513], ["Hf", 0.5303, 0.9897, 0.8146], ["O", 0.365, 0.1299, 0.8795], ["O", 0.9431, 0.061, 0.7284], ["O", 0.2441, 0.2532, 0.8392], ["Mg", 0.7867, 0.6049, 0.7098], ["O", 0.065, 0.8721, 0.9032], ["O", 0.8053, 0.5336, 0.833], ["O", 0.6784, 0.8466, 0.9639], ["O", 0.522, 0.8077, 0.918], ["O", 0.8627, 0.5239, 0.8977], ["Hf", 0.7287, 0.2726, 0.6989], ["O", 0.3536, 0.8571, 0.8886], ["O", 0.8407, 0.0351, 0.9078], ["O", 0.5217, 0.4271, 0.844], ["O", 0.8236, 0.6756, 0.9636], ["O", 0.1994, 0.2603, 0.9043], ["O", 0.6571, 0.3264, 0.9596], ["O", 0.2239, 0.5947, 0.7733], ["Hf", 0.0221, 0.582, 0.7504], ["O", 0.1669, 0.3371, 0.6682], ["O", 0.3325, 0.9775, 0.8272], ["O", 0.4423, 0.473, 0.7779], ["O", 0.8181, 0.1616, 0.6688], ["O", 0.5072, 0.5215, 0.9625], ["O", 0.9698, 0.5144, 0.9614], ["Hf", 0.0464, 0.1053, 0.8177], ["O", 0.5779, 0.5001, 0.7185], ["Mg", 0.3705, 0.7565, 0.7423], ["Hf", 0.8941, 0.1938, 0.7626], ["Hf", 0.7046, 0.5561, 0.8743], ["O", 0.0632, 0.9575, 0.7866], ["O", 0.0042, 0.4907, 0.6661], ["O", 0.7922, 0.7136, 0.7883], ["Mg", 0.1428, 0.1722, 0.6983], ["O", 0.5209, 0.0334, 0.6675], ["O", 0.3447, 0.6539, 0.6668], ["O", 0.794, 0.7473, 0.851], ["Mg", 0.8324, 0.3417, 0.937], ["O", 0.9661, 0.3245, 0.9054], ["O", 0.2237, 0.9849, 0.7251], ["Hf", 0.0331, 0.1914, 0.9331], ["O", 0.6606, 0.1738, 0.9098], ["O", 0.401, 0.9072, 0.7739], ["O", 0.9232, 0.0907, 0.8517], ["Hf", 0.9473, 0.7481, 0.821], ["O", 0.2562, 0.5361, 0.8702], ["Hf", 0.8831, 0.8693, 0.7565], ["Hf", 0.7556, 0.9802, 0.7009], ["O", 0.5947, 0.1954, 0.8361], ["O", 0.7457, 0.135, 0.7276], ["O", 0.9592, 0.7416, 0.7344], ["O", 0.0922, 0.2676, 0.7867], ["O", 0.1749, 0.6767, 0.7189], ["O", 0.8575, 0.683, 0.6686], ["Hf", 0.4665, 0.7651, 0.8709], ["O", 0.0665, 0.9437, 0.8443], ["O", 0.331, 0.1764, 0.6671], ["O", 0.1652, 0.8214, 0.9608], ["O", 0.6409, 0.3875, 0.7838], ["O", 0.6655, 0.829, 0.6653], ["O", 0.3562, 0.172, 0.9591], ["Hf", 0.4095, 0.2043, 0.8325], ["O", 0.8383, 0.1767, 0.9612], ["O", 0.534, 0.3995, 0.9041], ["O", 0.0073, 0.0031, 0.6699], ["Hf", 0.8001, 0.1549, 0.8755], ["O", 0.5254, 0.6144, 0.8851], ["Mg", 0.4943, 0.3494, 0.6846], ["O", 0.4255, 0.7707, 0.8258], ["Hf", 0.0475, 0.5116, 0.8782], ["O", 0.363, 0.1661, 0.7849], ["O", 0.7848, 0.7132, 0.9094], ["O", 0.0087, 0.0281, 0.9609], ["Hf", 0.967, 0.6923, 0.9307], ["O", 0.6248, 0.9695, 0.8565], ["Hf", 0.7715, 0.3455, 0.8109], ["Mg", 0.9041, 0.9122, 0.8812], ["O", 0.7451, 0.7856, 0.7191], ["O", 0.1945, 0.8594, 0.6664], ["Hf", 0.5005, 0.2222, 0.9251], ["O", 0.5323, 0.2252, 0.7165], ["O", 0.2876, 0.2866, 0.7317], ["O", 0.3499, 0.5676, 0.7226], ["O", 0.8972, 0.3444, 0.8489], ["Hf", 0.2423, 0.96, 0.7687], ["Hf", 0.215, 0.9166, 0.871], ["Hf", 0.534, 0.6604, 0.6985], ["O", 0.3331, 0.6615, 0.9636], ["Hf", 0.2496, 0.4257, 0.7603], ["O", 0.4859, 0.9854, 0.9598], ["Hf", 0.3411, 0.3979, 0.8763], ["Mg", 0.2301, 0.7032, 0.8103], ["O", 0.1322, 0.652, 0.9138], ["O", 0.1009, 0.6972, 0.848], ["O", 0.1542, 0.3402, 0.9632], ["O", 0.8621, 0.0131, 0.7862], ["O", 0.5038, 0.5145, 0.6637], ["O", 0.0871, 0.7339, 0.7862]]}, "structure_after_r2scan": {"lattice_angstrom": [[9.228, 5.328, 0.0], [-9.228, 5.328, 0.0], [0.0, 0.0, 43.584]], "sites_fractional": [["Si", 0.0023, 0.4999, 0.6287], ["Si", 0.1731, 0.8361, 0.6289], ["Si", 0.0001, 0.9979, 0.6311], ["Si", 0.1674, 0.3323, 0.6296], ["Si", 0.3372, 0.6667, 0.629], ["Si", 0.331, 0.1655, 0.6285], ["Si", 0.5011, 0.5028, 0.6264], ["Si", 0.6669, 0.8312, 0.6278], ["Si", 0.506, 0.007, 0.6303], ["Si", 0.6693, 0.3379, 0.6268], ["Si", 0.8397, 0.6686, 0.6307], ["Si", 0.8324, 0.1653, 0.6299], ["C", 0.1698, 0.6671, 0.6149], ["C", 0.338, 0.003, 0.6144], ["C", 0.1648, 0.1654, 0.6152], ["C", 0.3325, 0.4991, 0.6138], ["C", 0.5017, 0.8361, 0.6152], ["C", 0.4992, 0.3333, 0.614], ["C", 0.6713, 0.6674, 0.6142], ["C", 0.8347, 1.0, 0.6156], ["C", 0.6705, 0.1702, 0.6144], ["C", 0.8373, 0.5029, 0.6144], ["C", 0.0035, 0.8349, 0.6153], ["C", 0.0001, 0.3312, 0.6153], ["Si", 0.1673, 0.6667, 0.5714], ["Si", 0.3343, 0.0005, 0.5712], ["Si", 0.1658, 0.166, 0.5714], ["Si", 0.3324, 0.4995, 0.5708], ["Si", 0.4997, 0.8339, 0.5714], ["Si", 0.4993, 0.3328, 0.5707], ["Si", 0.6682, 0.6669, 0.571], ["Si", 0.834, 0.0002, 0.5716], ["Si", 0.6674, 0.167, 0.5711], ["Si", 0.8345, 0.501, 0.5711], ["Si", 0.0004, 0.8337, 0.5717], ["Si", 0.9997, 0.3324, 0.5715], ["C", 0.1667, 0.5, 0.5567], ["C", 0.3333, 0.8333, 0.5567], ["C", 0.1667, 1.0, 0.5567], ["C", 0.3333, 0.3333, 0.5567], ["C", 0.5, 0.6667, 0.5567], ["C", 0.5, 0.1667, 0.5567], ["C", 0.6667, 0.5, 0.5567], ["C", 0.8333, 0.8333, 0.5567], ["C", 0.6667, 1.0, 0.5567], ["C", 0.8333, 0.3333, 0.5567], ["C", 0.0, 0.6667, 0.5567], ["C", 0.0, 0.1667, 0.5567], ["Si", 0.1667, 0.5, 0.5132], ["Si", 0.3333, 0.8333, 0.5132], ["Si", 0.1667, 1.0, 0.5132], ["Si", 0.3333, 0.3333, 0.5132], ["Si", 0.5, 0.6667, 0.5132], ["Si", 0.5, 0.1667, 0.5132], ["Si", 0.6667, 0.5, 0.5132], ["Si", 0.8333, 0.8333, 0.5132], ["Si", 0.6667, 1.0, 0.5132], ["Si", 0.8333, 0.3333, 0.5132], ["Si", 0.0, 0.6667, 0.5132], ["Si", 0.0, 0.1667, 0.5132], ["C", 0.1667, 0.6667, 0.4988], ["C", 0.3333, 0.0, 0.4988], ["C", 0.1667, 0.1667, 0.4988], ["C", 0.3333, 0.5, 0.4988], ["C", 0.5, 0.8333, 0.4988], ["C", 0.5, 0.3333, 0.4988], ["C", 0.6667, 0.6667, 0.4988], ["C", 0.8333, 0.0, 0.4988], ["C", 0.6667, 0.1667, 0.4988], ["C", 0.8333, 0.5, 0.4988], ["C", 0.0, 0.8333, 0.4988], ["C", 0.0, 0.3333, 0.4988], ["Si", 0.1667, 0.6667, 0.4554], ["Si", 0.3333, 0.0, 0.4554], ["Si", 0.1667, 0.1667, 0.4554], ["Si", 0.3333, 0.5, 0.4554], ["Si", 0.5, 0.8333, 0.4554], ["Si", 0.5, 0.3333, 0.4554], ["Si", 0.6667, 0.6667, 0.4554], ["Si", 0.8333, 0.0, 0.4554], ["Si", 0.6667, 0.1667, 0.4554], ["Si", 0.8333, 0.5, 0.4554], ["Si", 0.0, 0.8333, 0.4554], ["Si", 0.0, 0.3333, 0.4554], ["C", 1.0, 0.5, 0.4411], ["C", 0.1667, 0.8333, 0.4411], ["C", 0.0, 0.0, 0.4411], ["C", 0.1667, 0.3333, 0.4411], ["C", 0.3333, 0.6667, 0.4411], ["C", 0.3333, 0.1667, 0.4411], ["C", 0.5, 0.5, 0.4411], ["C", 0.6667, 0.8333, 0.4411], ["C", 0.5, 1.0, 0.4411], ["C", 0.6667, 0.3333, 0.4411], ["C", 0.8333, 0.6667, 0.4411], ["C", 0.8333, 0.1667, 0.4411], ["Si", 1.0, 0.5, 0.3977], ["Si", 0.1667, 0.8333, 0.3977], ["Si", 0.0, 0.0, 0.3977], ["Si", 0.1667, 0.3333, 0.3977], ["Si", 0.3333, 0.6667, 0.3977], ["Si", 0.3333, 0.1667, 0.3977], ["Si", 0.5, 0.5, 0.3977], ["Si", 0.6667, 0.8333, 0.3977], ["Si", 0.5, 1.0, 0.3977], ["Si", 0.6667, 0.3333, 0.3977], ["Si", 0.8333, 0.6667, 0.3977], ["Si", 0.8333, 0.1667, 0.3977], ["C", 0.1667, 0.6667, 0.3832], ["C", 0.3333, 0.0, 0.3832], ["C", 0.1667, 0.1667, 0.3832], ["C", 0.3333, 0.5, 0.3832], ["C", 0.5, 0.8333, 0.3832], ["C", 0.5, 0.3333, 0.3832], ["C", 0.6667, 0.6667, 0.3832], ["C", 0.8333, 0.0, 0.3832], ["C", 0.6667, 0.1667, 0.3832], ["C", 0.8333, 0.5, 0.3832], ["C", 0.0, 0.8333, 0.3832], ["C", 0.0, 0.3333, 0.3832], ["H", 0.1667, 0.6667, 0.3587], ["H", 0.3333, 0.0, 0.3587], ["H", 0.1667, 0.1667, 0.3587], ["H", 0.3333, 0.5, 0.3587], ["H", 0.5, 0.8333, 0.3587], ["H", 0.5, 0.3333, 0.3587], ["H", 0.6667, 0.6667, 0.3587], ["H", 0.8333, 0.0, 0.3587], ["H", 0.6667, 0.1667, 0.3587], ["H", 0.8333, 0.5, 0.3587], ["H", 0.0, 0.8333, 0.3587], ["H", 0.0, 0.3333, 0.3587], ["Si", 0.9922, 0.5001, 0.9989], ["Si", 0.1637, 0.83, 0.9991], ["Si", 0.0013, 0.0024, 0.9989], ["Si", 0.1639, 0.3335, 0.9999], ["Si", 0.3304, 0.6627, 0.0009], ["Si", 0.3341, 0.1673, 0.9982], ["Si", 0.4982, 0.5002, 0.0001], ["Si", 0.6679, 0.8342, 0.0018], ["Si", 0.4946, 0.9961, 0.9989], ["Si", 0.6633, 0.3317, 0.9986], ["Si", 0.8289, 0.6659, 0.0012], ["Si", 0.8338, 0.1666, 0.9998], ["C", 0.1632, 0.6642, 0.0139], ["C", 0.3303, 0.9981, 0.0131], ["C", 0.1679, 0.1675, 0.0137], ["C", 0.3314, 0.4981, 0.0145], ["C", 0.4981, 0.8326, 0.0142], ["C", 0.499, 0.3333, 0.0136], ["C", 0.6639, 0.6664, 0.0153], ["C", 0.8346, 0.0013, 0.0145], ["C", 0.6635, 0.1638, 0.0129], ["C", 0.8277, 0.4982, 0.0146], ["C", 0.9995, 0.8338, 0.0134], ["C", 0.9973, 0.335, 0.0139], ["Si", 0.1656, 0.6658, 0.0574], ["Si", 0.3326, 0.9995, 0.0571], ["Si", 0.1672, 0.1668, 0.0572], ["Si", 0.3328, 0.4993, 0.0578], ["Si", 0.4996, 0.8335, 0.0577], ["Si", 0.4999, 0.3334, 0.0572], ["Si", 0.666, 0.6662, 0.0582], ["Si", 0.834, 0.0006, 0.0578], ["Si", 0.6659, 0.1659, 0.0571], ["Si", 0.8319, 0.4991, 0.0576], ["Si", 0.0005, 0.8338, 0.0573], ["Si", 0.9993, 0.3338, 0.0574], ["C", 0.1667, 0.5, 0.0721], ["C", 0.3333, 0.8333, 0.0721], ["C", 0.1667, 1.0, 0.0721], ["C", 0.3333, 0.3333, 0.0721], ["C", 0.5, 0.6667, 0.0721], ["C", 0.5, 0.1667, 0.0721], ["C", 0.6667, 0.5, 0.0721], ["C", 0.8333, 0.8333, 0.0721], ["C", 0.6667, 1.0, 0.0721], ["C", 0.8333, 0.3333, 0.0721], ["C", 0.0, 0.6667, 0.0721], ["C", 0.0, 0.1667, 0.0721], ["Si", 0.1667, 0.5, 0.1155], ["Si", 0.3333, 0.8333, 0.1155], ["Si", 0.1667, 1.0, 0.1155], ["Si", 0.3333, 0.3333, 0.1155], ["Si", 0.5, 0.6667, 0.1155], ["Si", 0.5, 0.1667, 0.1155], ["Si", 0.6667, 0.5, 0.1155], ["Si", 0.8333, 0.8333, 0.1155], ["Si", 0.6667, 1.0, 0.1155], ["Si", 0.8333, 0.3333, 0.1155], ["Si", 0.0, 0.6667, 0.1155], ["Si", 0.0, 0.1667, 0.1155], ["C", 0.1667, 0.6667, 0.13], ["C", 0.3333, 0.0, 0.13], ["C", 0.1667, 0.1667, 0.13], ["C", 0.3333, 0.5, 0.13], ["C", 0.5, 0.8333, 0.13], ["C", 0.5, 0.3333, 0.13], ["C", 0.6667, 0.6667, 0.13], ["C", 0.8333, 0.0, 0.13], ["C", 0.6667, 0.1667, 0.13], ["C", 0.8333, 0.5, 0.13], ["C", 0.0, 0.8333, 0.13], ["C", 0.0, 0.3333, 0.13], ["Si", 0.1667, 0.6667, 0.1733], ["Si", 0.3333, 0.0, 0.1733], ["Si", 0.1667, 0.1667, 0.1733], ["Si", 0.3333, 0.5, 0.1733], ["Si", 0.5, 0.8333, 0.1733], ["Si", 0.5, 0.3333, 0.1733], ["Si", 0.6667, 0.6667, 0.1733], ["Si", 0.8333, 0.0, 0.1733], ["Si", 0.6667, 0.1667, 0.1733], ["Si", 0.8333, 0.5, 0.1733], ["Si", 0.0, 0.8333, 0.1733], ["Si", 0.0, 0.3333, 0.1733], ["C", 1.0, 0.5, 0.1876], ["C", 0.1667, 0.8333, 0.1876], ["C", 0.0, 0.0, 0.1876], ["C", 0.1667, 0.3333, 0.1876], ["C", 0.3333, 0.6667, 0.1876], ["C", 0.3333, 0.1667, 0.1876], ["C", 0.5, 0.5, 0.1876], ["C", 0.6667, 0.8333, 0.1876], ["C", 0.5, 1.0, 0.1876], ["C", 0.6667, 0.3333, 0.1876], ["C", 0.8333, 0.6667, 0.1876], ["C", 0.8333, 0.1667, 0.1876], ["Si", 1.0, 0.5, 0.2311], ["Si", 0.1667, 0.8333, 0.2311], ["Si", 0.0, 0.0, 0.2311], ["Si", 0.1667, 0.3333, 0.2311], ["Si", 0.3333, 0.6667, 0.2311], ["Si", 0.3333, 0.1667, 0.2311], ["Si", 0.5, 0.5, 0.2311], ["Si", 0.6667, 0.8333, 0.2311], ["Si", 0.5, 1.0, 0.2311], ["Si", 0.6667, 0.3333, 0.2311], ["Si", 0.8333, 0.6667, 0.2311], ["Si", 0.8333, 0.1667, 0.2311], ["C", 0.1667, 0.6667, 0.2456], ["C", 0.3333, 0.0, 0.2456], ["C", 0.1667, 0.1667, 0.2456], ["C", 0.3333, 0.5, 0.2456], ["C", 0.5, 0.8333, 0.2456], ["C", 0.5, 0.3333, 0.2456], ["C", 0.6667, 0.6667, 0.2456], ["C", 0.8333, 0.0, 0.2456], ["C", 0.6667, 0.1667, 0.2456], ["C", 0.8333, 0.5, 0.2456], ["C", 0.0, 0.8333, 0.2456], ["C", 0.0, 0.3333, 0.2456], ["H", 0.1667, 0.6667, 0.2701], ["H", 0.3333, 0.0, 0.2701], ["H", 0.1667, 0.1667, 0.2701], ["H", 0.3333, 0.5, 0.2701], ["H", 0.5, 0.8333, 0.2701], ["H", 0.5, 0.3333, 0.2701], ["H", 0.6667, 0.6667, 0.2701], ["H", 0.8333, 0.0, 0.2701], ["H", 0.6667, 0.1667, 0.2701], ["H", 0.8333, 0.5, 0.2701], ["H", 0.0, 0.8333, 0.2701], ["H", 0.0, 0.3333, 0.2701], ["Mg", 0.6711, 0.9963, 0.9381], ["Mg", 0.0362, 0.8308, 0.6919], ["O", 0.6662, 0.3488, 0.6645], ["O", 0.0596, 0.3717, 0.7304], ["Hf", 0.3188, 0.7915, 0.9343], ["O", 0.5546, 0.8377, 0.7183], ["O", 0.8306, 0.4316, 0.7214], ["O", 0.7026, 0.1138, 0.7935], ["Hf", 0.6076, 0.6732, 0.9341], ["Hf", 0.1684, 0.506, 0.6927], ["Mg", 0.609, 0.5278, 0.8049], ["O", 0.9095, 0.3727, 0.7793], ["Mg", 0.3527, 0.0133, 0.6893], ["Hf", 0.4731, 0.3124, 0.7494], ["Hf", 0.5162, 0.9692, 0.8163], ["O", 0.3489, 0.0632, 0.8966], ["O", 0.9372, 0.0437, 0.7302], ["O", 0.2461, 0.215, 0.8389], ["Mg", 0.7872, 0.5857, 0.7084], ["O", 0.0501, 0.841, 0.9015], ["O", 0.7937, 0.5066, 0.8332], ["O", 0.6742, 0.8386, 0.964], ["O", 0.5188, 0.7998, 0.917], ["O", 0.8547, 0.4996, 0.8988], ["Hf", 0.7144, 0.2472, 0.6982], ["O", 0.3314, 0.811, 0.8851], ["O", 0.8376, 0.0149, 0.9082], ["O", 0.5127, 0.4159, 0.8429], ["O", 0.8224, 0.67, 0.9638], ["O", 0.1914, 0.2347, 0.903], ["O", 0.6595, 0.3185, 0.9606], ["O", 0.221, 0.5704, 0.7742], ["Hf", 0.015, 0.5518, 0.75], ["O", 0.1667, 0.3325, 0.6681], ["O", 0.3311, 0.9821, 0.8287], ["O", 0.4277, 0.442, 0.7791], ["O", 0.8157, 0.153, 0.6687], ["O", 0.505, 0.5141, 0.9624], ["O", 0.9656, 0.5034, 0.9618], ["Hf", 0.0407, 0.0779, 0.818], ["O", 0.5784, 0.4863, 0.7189], ["Mg", 0.3721, 0.7391, 0.7439], ["Hf", 0.8816, 0.1662, 0.7642], ["Hf", 0.694, 0.5293, 0.8751], ["O", 0.0543, 0.9288, 0.7861], ["O", 0.0106, 0.4932, 0.6662], ["O", 0.7836, 0.6844, 0.7874], ["Mg", 0.1514, 0.1605, 0.6953], ["O", 0.521, 0.0321, 0.6676], ["O", 0.3434, 0.651, 0.6668], ["O", 0.7804, 0.7193, 0.8508], ["Mg", 0.8292, 0.3284, 0.9368], ["O", 0.9653, 0.3069, 0.9059], ["O", 0.207, 0.9728, 0.7217], ["Hf", 0.0327, 0.1778, 0.9334], ["O", 0.6639, 0.1562, 0.9106], ["O", 0.3856, 0.8867, 0.7744], ["O", 0.9204, 0.072, 0.8514], ["Hf", 0.9388, 0.7196, 0.8215], ["O", 0.2487, 0.5084, 0.8688], ["Hf", 0.874, 0.8446, 0.7569], ["Hf", 0.7612, 0.9696, 0.7008], ["O", 0.5836, 0.1781, 0.8373], ["O", 0.7435, 0.1203, 0.7278], ["O", 0.9587, 0.724, 0.7344], ["O", 0.0848, 0.2421, 0.7864], ["O", 0.1782, 0.6685, 0.7211], ["O", 0.8559, 0.6752, 0.6681], ["Hf", 0.4597, 0.7397, 0.8706], ["O", 0.052, 0.9146, 0.8442], ["O", 0.3256, 0.1684, 0.6667], ["O", 0.1625, 0.8133, 0.9605], ["O", 0.6017, 0.3412, 0.7891], ["O", 0.6631, 0.8213, 0.6655], ["O", 0.3529, 0.1701, 0.961], ["Hf", 0.4214, 0.2097, 0.8207], ["O", 0.8377, 0.1663, 0.9616], ["O", 0.5192, 0.3625, 0.9012], ["O", 0.9981, 0.9958, 0.6696], ["Hf", 0.7946, 0.1323, 0.8766], ["O", 0.5136, 0.5888, 0.8877], ["Mg", 0.4913, 0.3396, 0.684], ["O", 0.4139, 0.7513, 0.8258], ["Hf", 0.0477, 0.4934, 0.8794], ["O", 0.3407, 0.1323, 0.7781], ["O", 0.7732, 0.6879, 0.9094], ["O", 0.0069, 0.0176, 0.9616], ["Hf", 0.959, 0.6722, 0.9311], ["O", 0.6174, 0.9491, 0.8567], ["Hf", 0.7664, 0.3204, 0.8135], ["Mg", 0.8969, 0.8861, 0.8808], ["O", 0.7469, 0.7701, 0.718], ["O", 0.1896, 0.8498, 0.6658], ["Hf", 0.4923, 0.1963, 0.9275], ["O", 0.5194, 0.2039, 0.7157], ["O", 0.2867, 0.2757, 0.7293], ["O", 0.3517, 0.5545, 0.7229], ["O", 0.8906, 0.3225, 0.8498], ["Hf", 0.2188, 0.9214, 0.7641], ["Hf", 0.2127, 0.9023, 0.8709], ["Hf", 0.5363, 0.6506, 0.6989], ["O", 0.333, 0.6626, 0.9632], ["Hf", 0.239, 0.4026, 0.7596], ["O", 0.4829, 0.9818, 0.9597], ["Hf", 0.338, 0.3724, 0.8758], ["Mg", 0.2154, 0.6691, 0.811], ["O", 0.1261, 0.6309, 0.915], ["O", 0.0876, 0.6691, 0.8474], ["O", 0.1534, 0.3304, 0.9628], ["O", 0.8528, 0.9856, 0.7871], ["O", 0.5011, 0.5061, 0.6639], ["O", 0.0737, 0.7, 0.7862]]}, "definitions": "The barrier for holes is the channel's valence edge less the insulator's, and that for electrons is the insulator's conduction edge less the channel's. By our own rule, the glass's valence edge passes over one filled level for every 20 anions, which in oxides usually puts it 0.2 to 0.7 eV under the highest, and with nitrogen can put it further. Its conduction edge passes over up to as many empty levels that are spread over fewer than ten atoms.", "run_times": ["r²SCAN and HSE06 on the channel's crystal (8 atoms): 8 s on 16 vCPUs (Intel Xeon).", "melt, quench and vibrations of the glass with PET-MAD, 6 runs (108 atoms): 838 to 2,374 s each on 4 vCPUs (AMD EPYC, Intel Xeon).", "r²SCAN relaxation of the glass in the DFT code, 6 runs (108 atoms): 96 to 877 s each on 16 vCPUs (AMD EPYC).", "levels of the glass in the DFT code, once with HSE06 and twice with dielectric-dependent PBE0, 6 runs (108 atoms): 447 to 866 s each on 16 vCPUs (AMD EPYC).", "melt and quench of the insulator on the channel with PET-MAD, 10 runs (280 atoms): 1,397 to 1,761 s each on 16 vCPUs (AMD EPYC).", "r²SCAN relaxation of the stack in the DFT code, 10 runs (376 atoms): 265 to 769 s each on 16 vCPUs (AMD EPYC, Intel Xeon)."]}